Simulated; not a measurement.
{"formula": "CdP2", "space_group": "P4_32_12", "property": "relaxed structure and ground state", "method": {"name": "PBEsol", "program": "dft", "in_general": "The crystal is relaxed with density functional theory in a plane-wave PAW code, using PBEsol, a GGA functional, with spin. DFT starts from a learned potential's guess (PET-MAD or PET-OMat) where that lies near the starting structure, and from the starting structure too where the guess goes far. A few collinear magnetic orders are tried wherever a moment survives, and the relaxation keeps the starting symmetry unless such an order lowers it. All this is at 0 K, for perfectly ordered crystals, without zero-point energy, spin–orbit coupling, a Hubbard U or long-range dispersion forces."}, "values": {"volume_Å3_per_atom": 22.8, "density_g_per_cm3": 4.23, "formation_energy_eV_per_atom": -0.125, "band_gap_eV": 1.37, "least_direct_gap_eV": 1.52, "magnetic_order": "none"}, "structure": {"cell": {"a": 5.273, "c": 19.685}, "sites": [["Cd", "8b", 0.1259, 0.3473, 0.2017], ["P", "8b", 0.022, 0.0203, 0.6259], ["P", "8b", 0.1909, 0.7141, 0.4354]], "relaxed_in": "PBEsol", "starting_structure": "a calculated one from the Materials Project", "before_relaxation": {"space_group": "P4_32_12", "cell": {"a": 5.316, "c": 19.846}, "sites": [["Cd", "8b", 0.127, 0.3465, 0.2016], ["P", "8b", 0.0197, 0.0243, 0.626], ["P", "8b", 0.1925, 0.7142, 0.4345]]}}, "notes_on_the_results": {"notes": ["Relaxed CdP₂: space group P4_32_12, 24 atoms in the primitive cell, 22.80 Å³ per atom, 4.23 g/cm³", "Neighbours: Cd has 4 P (1 at 2.52 and 3 at 2.57 Å) [CdP₄ tetrahedron, angles 98 to 125°]. P1 has 2 P at 2.17 and 2.21 Å (111° apart) and 2 Cd at 2.57 Å. P2 has 2 P at 2.17 and 2.21 Å (109° apart) and 2 Cd at 2.52 and 2.57 Å.", "Formation energy: −0.125 eV per atom, from hcp Cd (space group P6_3/mmc) and black P (space group Cmce; measured enthalpies usually start from red P or else from white P, which lies higher).", "Magnetism: no moments survive from a start with parallel spins.", "Band gap (PBEsol): 1.37 eV, indirect, from a point near k = (0.29, 0.29, 0) to a point near k = (0.07, 0.07, 0). The least direct gap is 1.52 eV, at Γ. Here k is in the reciprocal axes of the conventional cell."]}, "run_times": {"this_calculation": ["PBEsol single point, 2 runs (24 atoms): 21 s (72 k-points) and 28 s (18 k-points, spin-polarised) on 4 vCPUs (AMD EPYC).", "PBEsol relaxation (24 atoms, 18 k-points, 5 steps): 48 s on 4 vCPUs (AMD EPYC).", "PBEsol single point with band energies, 4 runs (24 atoms, 18 k-points): from 28 s (bands at 10 k-points) to 51 s (bands at 25 k-points) on 4 vCPUs (AMD EPYC), summing to 2.3 min.", "Together these used 16 vCPU-minutes."]}}